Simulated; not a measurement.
{"formula": "BaRhN", "space_group": "P4_2/mmc", "property": "surface energy and work function", "of": {"face": "(1 0 0)", "termination": "half a plane of Ba2N, with Rh2N at 1.90 Å beneath it as cut"}, "method": {"name": "r²SCAN on a slab", "program": "dft"}, "notes": ["The cut leaves half of one plane on each side, and a face that ends in a whole plane can have very different values.", "The cut breaks 24.6 Ba–Rh (3.44 Å), 6.1 Ba–N (2.86 Å) and 3.1 Rh–N (1.90 Å) bonds per nm², for the two new faces together.", "The slab is bare and stoichiometric. A learned potential (PET-OMat) chose its cut and starting positions, from which r²SCAN relaxed it, with its middle held."], "caution": "Some of these results are doubtful; see the notes after them.", "structure": {"cell": {"a": 3.797, "c": 8.576}, "sites": [["Ba", "2e", 0, 0, 0.25], ["Rh", "2b", 0.5, 0.5, 0], ["N", "2c", 0, 0.5, 0]], "relaxed_in": "r²SCAN", "starting_structure": "a calculated one from the Open Quantum Materials Database", "slab": {"atoms": 48, "thickness_A": 15.2, "surface_cell": {"a": 3.8, "b": 17.15, "gamma": 90.0}}}, "values": {"surface_energy_J_per_m2": null, "work_function_eV": null}, "ground_state": {"method": "r²SCAN", "program": "dft", "energy_above_hull_meV_per_atom": 32, "magnetic_order": "none"}, "notes_on_the_results": {"notes": ["Those differ slightly, which adds to the error of any difference between the runs, and can by itself fail a check.", "More than 3.5 Å below the face, neighbouring atoms move 0.5 Å against each other as the slab relaxes, so it may no longer be a piece of this crystal. So its figures are unreliable, and none is given as a value.", "The remaining notes are on the crystal's structure and ground state.", "The crystal lies 32 meV per atom above another structure of this formula, one from our own calculations in space group P4/mmm."], "on_the_method": {"known_error": "None applies, since it gives no value."}}, "run_times": {"this_property": ["The learned potential PET-OMat, first guess at the structure, which DFT may not use (6 atoms): 8 s on 4 vCPUs (Intel Xeon).", "The learned potential PET-OMat, screening and relaxations of candidate slabs, 3 runs (at most 112 atoms): from 64 s (1 face) to 7.0 min (13 faces) on 16 vCPUs (AMD EPYC), summing to 9.2 min.", "r²SCAN relaxation in a fixed cell, 4 runs (cell with vacuum): from 32 s (24 atoms, 49 k-points, 4 steps) to 3.3 min (30 atoms, 40 k-points, 5 steps) on 16 vCPUs (Intel Xeon), summing to 8.0 min.", "r²SCAN single point (24 atoms, 121 k-points, cell with vacuum): 67 s on 16 vCPUs (Intel Xeon).", "r²SCAN single point, 6 runs: from 14 s (12 atoms, 968 k-points) to 1.8 min (48 atoms, 60 k-points, cell with vacuum) on 16 vCPUs (Intel Xeon), summing to 6.2 min.", "r²SCAN single point (6 atoms, 1,710 k-points): 47 s on 4 vCPUs (Intel Xeon).", "Together these used 6.6 vCPU-hours.", "These runs were for 4 cuts of its faces together."]}}